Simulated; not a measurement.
{"formula": "Sr2CaWO6", "space_group": "C2/m", "property": "spin–orbit splittings at the band edges", "method": {"name": "r²SCAN with spin–orbit coupling", "program": "dft", "known_error": "In our tests on 11 semiconductors with no atom heavier than tellurium, r²SCAN's split-off energies were typically 5% under the measured ones (in Carrier and Wei, arXiv:cond-mat/0403409), while its gaps are usually too narrow, and its spin splittings have had only one test against measurement (Sakano et al., arXiv:1205.3005)."}, "notes": ["The bands, and so the gap, were made self-consistent with spin–orbit coupling, with no atom moved.", "The crystal has an inversion, which with time reversal keeps every level twofold, so no band's spins are split.", "Coordinates of k are in the reciprocal axes of the conventional cell.", "The remaining notes are on the crystal's structure and ground state.", "In a wide-gap oxide of Ti, V, Nb, Ta, Mo or W, the gap in r²SCAN is typically 0 to 15% below the measured edge of absorption, by our tests."], "structure": {"cell": {"a": 9.969, "b": 5.79, "c": 5.857, "beta": 124.79}, "sites": [["Sr", "4i", 0.2473, 0, 0.7343], ["Ca", "2a", 0, 0, 0], ["W", "2d", 0, 0.5, 0.5], ["O", "4i", 0.2752, 0, 0.1858], ["O", "8j", 0.0503, 0.267, 0.3253]], "relaxed_in": "r²SCAN", "starting_structure": "a calculated one from the Alexandria database"}, "values": {"r²SCAN_gap_without_the_coupling_eV": 3.49, "r²SCAN_gap_with_the_coupling_eV": 3.47, "valence_top_at": "zone-boundary point k = (0, 0, 0.5)", "conduction_bottom_at": "zone-boundary point k = (1, 0, 0)", "valence_spin_splitting_meV": 0, "valence_spin_splitting_coefficient_α_eV_Å": 0, "conduction_spin_splitting_meV": 0, "conduction_spin_splitting_coefficient_α_eV_Å": 0}, "measured": ["Measured on Sr2CaWO6 (P21/c): band gap 3.6 eV (powder, diffuse reflectance).", "Measured on Sr2CaWO6 (double perovskite, P21/c): band gap 3.51 eV (powder, optical gap quoted from earlier work)."], "ground_state": {"method": "r²SCAN", "program": "dft", "energy_above_hull_meV_per_atom": 10, "magnetic_order": "none"}, "notes_on_the_results": {"notes": ["Without the coupling, neither edge is a threefold level that lies clear of the other bands, so no split-off energy is given.", "The remaining notes are on the crystal's structure and ground state.", "The crystal lies 10 meV per atom above another structure of this formula, a measured one (COD 2104688) in space group P2_1/c."]}, "run_times": {"this_property": ["r²SCAN+SOC single point with band energies (10 atoms, 4×4×4 k-mesh, with a search for the band edges over many further k-points): 7 s on 16 vCPUs (AMD EPYC)."]}}